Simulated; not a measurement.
{"formula": "Mg2RhGe", "space_group": "R3m", "property": "relaxed structure and formation energy", "method": {"name": "r²SCAN", "program": "dft", "known_error": "On alloys and other crystals with few anions or none in our tests, it missed measured formation enthalpies by 0.05 eV per atom and volumes by 1.5% on average. Its competing phases and elements may have used any of our builds. Put on one zero, their energies agreed within 0.13 meV per atom in nine of ten, but about one magnetic run in fifty ended in another state."}, "notes": ["A learned potential took the relaxation's first steps, and DFT finished it. No distortion of lower symmetry was looked for, except any that an order of spins or orbitals brings, so the crystal may be unstable against one.", "The hull is built from a list of measured and predicted phases of these elements, in the same method. Most of those were relaxed by a learned potential and then loosely by DFT, which in a few left the potential's cell as it was.", "In our tests the cohesive energies of 22 transition metals missed by 0.4 eV per atom on average, and a compound carries its elements' errors in proportion.", "The states at the Fermi level are averaged over about 0.1 eV.", "A label such as Mg1 counts that element's sites, in the structure's order.", "The formation energy is relative to hcp Mg, fcc Rh and diamond Ge."], "values": {"formation_energy_eV_per_atom": -0.436, "energy_above_hull_meV_per_atom": 84, "cohesive_energy_eV_per_atom": 3.62, "band_gap_eV": 0.0, "states_at_fermi_level_per_eV_per_atom": 0.26, "unenhanced_sommerfeld_coefficient_mJ_per_K2_per_mol_of_atoms": 0.61, "density_g_per_cm3": 5.25, "volume_Å3_per_atom": 17.72, "magnetic_order": "none", "dimensions_of_bonding": 3, "is_polar": true, "nearest_neighbours_Å": {"Rh–Ge": 2.48, "Mg–Rh": 2.75}, "neighbours": {"Mg1": "3 Rh at 2.75 Å, 4 Ge (3 at 2.87 and 1 at 3.02 Å) and 4 Mg (1 at 2.89 and 3 at 2.94 Å)", "Mg2": "4 Rh (1 at 2.81 and 3 at 2.98 Å), 3 Ge at 2.85 Å and 4 Mg (1 at 2.89 and 3 at 2.94 Å)", "Rh": "3 Ge at 2.48 Å and 7 Mg (3 at 2.75, 1 at 2.81 and 3 at 2.98 Å)", "Ge": "3 Rh at 2.48 Å and 7 Mg (3 at 2.85, 3 at 2.87 and 1 at 3.02 Å)"}, "lowest_mixture_of_other_formulas": [{"formula": "Mg3Rh2Ge2", "space_group": "Pbcm", "share_of_atoms": 0.7, "formation_energy_eV_per_atom": -0.564, "structure_is_by_analogy": true}, {"formula": "Mg2Ge", "space_group": "Fm-3m", "share_of_atoms": 0.15, "formation_energy_eV_per_atom": -0.351, "structure_is_from": "the Materials Project"}, {"formula": "Mg2Rh", "space_group": "I4/mmm", "share_of_atoms": 0.15, "formation_energy_eV_per_atom": -0.429, "structure_is_from": "the Materials Project"}], "energy_above_that_mixture_meV_per_atom": 76}, "structure": {"cell": {"a": 4.271, "c": 13.457}, "sites": [["Mg", "3a", 0, 0, 0], ["Mg", "3a", 0, 0, 0.2148], ["Rh", "3a", 0, 0, 0.4236], ["Ge", "3a", 0, 0, 0.7752]], "relaxed_in": "r²SCAN", "before_relaxation": {"source": "a calculated one from the Alexandria database", "space_group": "R3m", "cell": {"a": 4.309, "c": 13.469}, "sites": [["Mg", "3a", 0, 0, 0], ["Mg", "3a", 0, 0, 0.2167], ["Rh", "3a", 0, 0, 0.4255], ["Ge", "3a", 0, 0, 0.7754]]}}, "notes_on_the_results": {"notes": ["The crystal lies 84 meV per atom above another structure of this formula, one from OQMD in space group P6_3/mmc. That structure has a formation energy of −0.520 eV per atom and 17.3 Å³ per atom, and is listed with 8 atoms in its primitive cell. On its own mesh of k-points, that structure's gap is zero in r²SCAN.", "No moments survive from a start with parallel spins."]}, "run_times": {"relaxation_and_ground_state": ["The learned potential PET-MAD, first guess at the structure, which DFT may not use (4 atoms): 8 s on 4 vCPUs (AMD EPYC).", "r²SCAN single point, 3 runs (4 atoms): from 5 s (448 k-points, light settings) to 10 s (448 k-points, spin-polarised, light settings) on 4 vCPUs (Intel Xeon), summing to 24 s.", "r²SCAN relaxation (4 atoms, 675 k-points, 6 steps): 17 s on 4 vCPUs (Intel Xeon).", "r²SCAN relaxation (4 atoms, 3,125 k-points, 6 steps): 20 s on 16 vCPUs (Intel Xeon).", "r²SCAN single point with band energies (4 atoms, 675 k-points, bands at 292 k-points): 31 s on 4 vCPUs (Intel Xeon).", "Together these used 11 vCPU-minutes."]}}